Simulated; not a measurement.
{"formula": "Zr7Rh3", "space_group": "P6_3mc", "property": "plasma frequency and Fermi velocity", "method": {"name": "r²SCAN", "program": "The DFT code and BoltzTraP2 26.3.1", "known_error": "In our tests on 28 metals, its plasma frequencies missed the measured ones by 13% in the median and were mostly too high, most of all in the magnets Fe and FeSn, at 1.7 and 2.6 times the measured."}, "notes": ["BoltzTraP2 interpolated the bands from 126 irreducible k-points. The sums over the Fermi surface are at 300 K, without spin–orbit coupling. The plasma frequency is Drude's, unscreened. All electrons are taken to have one mean free path λ, which isn't calculated. Correlations that make electrons heavier are left out."], "structure": {"cell": {"a": 9.166, "c": 5.733}, "sites": [["Zr", "2b", "1/3", "2/3", 0], ["Zr", "6c", 0.1313, 0.8687, 0.1807], ["Zr", "6c", 0.462, 0.538, 0.4766], ["Rh", "6c", 0.1895, 0.8105, 0.7339]], "relaxed_in": "r²SCAN", "starting_structure": "a calculated one from the Alexandria database"}, "values": {"plasma_frequency_eV": 1.74, "rms_fermi_velocity_1e5_m_per_s": 1.56, "resistivity_times_mean_free_path_1e-16_ohm_m2": 28.1, "lowest_plasma_frequency_eV": 1.48, "highest_plasma_frequency_eV": 1.85, "resistivity_times_mean_free_path_along_best_axis_1e-16_ohm_m2": 26.4, "resistivity_times_mean_free_path_along_worst_axis_1e-16_ohm_m2": 32.1}, "ground_state": {"method": "r²SCAN", "program": "dft", "energy_above_hull_meV_per_atom": 0, "magnetic_order": "none"}, "notes_on_the_results": {"notes": ["The plasma frequency is 1.85 eV in the ab plane and 1.48 along c, with a root mean square of 1.74. On their own k-mesh, these sums have 0.99 states per eV and atom at the Fermi level.", "The resistivity times λ is 26.4 × 10⁻¹⁶ Ω m² in the ab plane and 32.1 along c, with a harmonic mean of 28.1."]}, "run_times": {"this_property": ["r²SCAN single point with band energies, 5 runs (20 atoms, 175 k-points): from 18 s (bands at 25 k-points) to 2.3 min (bands at 320 k-points) on 16 vCPUs, summing to 6.1 min.", "BoltzTraP2, band interpolation and Boltzmann transport, 3 runs (20 atoms, 14 bands): from 3 s (25 irreducible k-points) to 4 s (126 irreducible k-points) on 4 vCPUs (Intel Xeon), summing to 10 s.", "Together these used 99 vCPU-minutes."]}}